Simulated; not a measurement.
{"formula": "Ba2RhAg2", "space_group": "C2/m", "property": "optical response and colour of a metal", "method": {"name": "r²SCAN", "program": "dft", "known_error": "In our tests on 21 metals, its reflectance near 633 nm missed the measured one by 4 percentage points in the median, but by 19 to 28 in copper, TiN and AuAl₂, and in an earlier test by 38 in VN."}, "notes": ["The spectrum is that of independent particles, without local fields or spin–orbit coupling. The free electrons' damping isn't calculated, but taken as 0.1 eV. The transitions between bands are smeared by 0.1 eV, and their lifetimes, which would smooth peaks and dips, are left out.", "A reflectance is a flat surface's at normal incidence, and the colour is that of its mirror reflection in daylight. They and ε are means over polarisations. The film is free-standing and has that mean ε, and the sunlight is AM1.5G. The sphere is far smaller than the wavelength, and a value for a range is a mean over photon energy.", "r²SCAN puts the filled d bands of Ag too high, so any transitions from them begin too low, in a true metal by some tenths of an eV.", "The lowest plasmon is taken as the first energy at which ε₁ rises through zero with an ε₂ under 2, or under 5 if that zero is sharp. The strongest peak of energy loss can lie far higher. Over 8 eV ε₁ often grazes zero, so the plasmon can be many eV wide, and another zero could have counted. Its energy hasn't been tested against measurement."], "structure": {"cell": {"a": 11.903, "b": 4.392, "c": 12.05, "beta": 111.73}, "sites": [["Ba", "4i", 0.001, 0, 0.1571], ["Ba", "4i", 0.1989, 0, 0.6346], ["Rh", "4i", 0.3161, 0, 0.1922], ["Ag", "4i", 0.2966, 0, 0.9504], ["Ag", "4i", 0.4778, 0, 0.6079]], "relaxed_in": "r²SCAN", "starting_structure": "a calculated one from the Alexandria database"}, "values": {"unscreened_plasma_energy_of_free_electrons_eV": 2.68, "least_unscreened_plasma_energy_over_polarisations_eV": 2.29, "polarisation_of_plasmon_and_onset": "in the direction in which the crystal conducts best", "lowest_plasmon_eV": 8.27, "interband_onset_eV": null, "reflectance_percent": {"450 nm": 49, "550 nm": 47, "633 nm": 46, "650 nm": 46}, "permittivity_at_633_nm": {"ε1": 2.0, "ε2": 13}, "interband_ε2": {"0.5 eV": 30, "0.75 eV": 25, "1 eV": 20, "1.25 eV": 17, "1.5 eV": 17, "2 eV": 13, "3 eV": 10, "5 eV": 3.5}, "colour_CIELAB": {"L*": 74, "a*": 0, "b*": -2, "C*": 2}, "sunlight_absorbed_by_an_opaque_piece_percent": 50, "daylight_through_a_10_nm_film_percent": 33, "width_of_hyperbolic_range_eV": 0.0, "absorption_of_a_small_sphere_in_water_um2_per_um3": {"400 to 700 nm": 20, "700 to 1350 nm": 6.7}, "mean_interband_ε2_from_800_to_2500_nm": 21}, "ground_state": {"method": "r²SCAN", "program": "dft", "energy_above_hull_meV_per_atom": 75, "magnetic_order": "none"}, "notes_on_the_results": {"notes": ["The free electrons' plasma energy is 2.68 eV (3.3 at 39° from c, 2.3 along b and 2.3 at 17° from a). The plasmon is given for light polarised in the direction in which the crystal conducts best. That polarisation's ε₁ first rises through zero at 4.55 eV, but with an ε₂ of 2.7 that is too damped to count as a plasmon. With such a loss a zero counts only if its width is under a fifth of its energy, and this one's width is 1.89 eV. The lowest zero that is sharp, or has little loss, is the plasmon at 8.27 eV.", "For light polarised in the direction in which the crystal conducts best, the ε₂ of the transitions between bands is already over 1 at 0.3 eV, the lowest energy that is looked at, so no onset is given. A clear window, in which it stays under 1 just above the plasmon, is looked for only where the plasmon lies under 5 eV.", "At 633 nm, by axis, ε is −3.8 + 13i at 36° from c, 2.5 + 16i along b and 7.3 + 11i at 14° from a. Depending on the polarisation, the reflectance runs from 38 to 53%, a contrast of 15 points.", "Between 0.5 and 5 eV, a small sphere of it in water absorbs with its most prominent peak at 4.28 eV, where its cross-section for each volume is 97 μm² per μm³ and ε is −2.7 + 4.4i for the polarisation that absorbs most. The sphere's plasmon needs ε₁ near −3.5 and a small ε₂.", "From 0.42 eV to 3.14 eV, ε₁ is negative for one polarisation and positive for another, and that is the widest of several such stretches. But to count as hyperbolic it has to be larger in size than ε₂ in both, and no such range is 0.05 eV wide. Within that stretch it comes nearest at 1.76 eV, where ε is −5.5 + 15i at 36° from c and 7.5 + 12i at 14° from a."]}, "run_times": {"this_property": ["r²SCAN single point with independent-particle optics (10 atoms, 240 k-points, 186 bands, k·p interpolation between the k-points): 2.4 min on 16 vCPUs (Intel Xeon)."]}}